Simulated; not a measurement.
{"formula": "Rb2Ni2PdS4", "space_group": "Fmmm", "property": "spin–orbit splittings at the band edges", "method": {"name": "r²SCAN with spin–orbit coupling", "program": "dft", "known_error": "In our tests on 11 semiconductors with no atom heavier than tellurium, r²SCAN's split-off energies were typically 5% under the measured ones (in Carrier and Wei, arXiv:cond-mat/0403409), while its gaps are usually too narrow, and its spin splittings have had only one test against measurement (Sakano et al., arXiv:1205.3005)."}, "notes": ["The bands, and so the gap, were made self-consistent with spin–orbit coupling, with no atom moved.", "The crystal has an inversion, which with time reversal keeps every level twofold, so no band's spins are split.", "Coordinates of k are in the reciprocal axes of the conventional cell.", "The remaining notes are on the crystal's structure and ground state.", "The gap in r²SCAN is typically 20 to 30% too narrow, by our tests."], "values": {"r²SCAN_gap_without_the_coupling_eV": 1.14, "r²SCAN_gap_with_the_coupling_eV": 1.13, "valence_top_at": "near k = (0.69, 0, 0)", "conduction_bottom_at": "near k = (0, 0.63, 1)", "valence_spin_splitting_meV": 0, "valence_spin_splitting_coefficient_α_eV_Å": 0, "conduction_spin_splitting_meV": 0, "conduction_spin_splitting_coefficient_α_eV_Å": 0}, "structure": {"cell": {"a": 5.888, "b": 10.395, "c": 13.619}, "sites": [["Rb", "8i", 0, 0, 0.3392], ["Ni", "8e", 0.25, 0.25, 0], ["Pd", "4a", 0, 0, 0], ["S", "16m", 0, 0.1766, 0.1074]], "relaxed_in": "r²SCAN", "starting_structure": "a calculated one from the Open Quantum Materials Database"}, "ground_state": {"method": "r²SCAN", "program": "dft", "energy_above_hull_meV_per_atom": 9, "magnetic_order": "none"}, "notes_on_the_results": {"notes": ["Without the coupling, neither edge is a threefold level that lies clear of the other bands, so no split-off energy is given."]}, "run_times": {"this_property": ["r²SCAN+SOC single point with band energies (9 atoms, 48 k-points, with a search for the band edges over many further k-points): 13 s on 16 vCPUs (Intel Xeon)."]}}